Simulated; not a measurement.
{"formula": "BaSn2O3", "space_group": "C2/m", "property": "lattice thermal conductivity", "of": {"temperature_K": 300}, "method": {"name": "harmonic phonons by finite displacements in r²SCAN+rVV10", "program": "Our DFT code for the forces and phonopy 4.13 for the interpolation, with our own scripts for the force constants and sums", "known_error": "In our tests of r²SCAN, 11 of 136 crystals with a measured structure had an imaginary mode, and in 7 crystals whose lowest mode was at 20i to 73i cm⁻¹, VASP's lay within 9 cm⁻¹ of it."}, "notes": ["Wavevectors q are in the reciprocal axes of the conventional cell.", "The values leave out spin–orbit coupling."], "caution": "Some of these results are doubtful; see the notes after them.", "values": {"conductivity_W_per_m_K": null}, "structure": {"cell": {"a": 10.426, "b": 5.824, "c": 7.889, "beta": 101.26}, "sites": [["Ba", "4i", 0.1813, 0, 0.1084], ["Sn", "4i", 0.1266, 0, 0.6527], ["Sn", "4i", 0.4455, 0, 0.6823], ["O", "4i", 0.3026, 0, 0.8373], ["O", "8j", 0.0616, 0.2419, 0.8102]], "relaxed_in": "r²SCAN+rVV10", "starting_structure": "a calculated one from the Open Quantum Materials Database"}, "ground_state": {"method": "r²SCAN+rVV10", "program": "our DFT code", "energy_above_hull_meV_per_atom": 145, "magnetic_order": "none"}, "notes_on_the_results": {"notes": ["No conductivity was calculated, since the Boltzmann equation needs every phonon to be real.", "There are imaginary modes at 3 of the 6 wavevectors that were calculated. The lowest calculated mode is 52i cm⁻¹ at q = (0, 0, 1/2). It has 98% of its kinetic energy on O. O moves furthest. So the crystal would distort at 0 K, unless zero-point motion prevents it. Heat can make such a structure stable, which harmonic phonons can't show.", "The remaining notes are on the crystal's structure and ground state.", "The crystal's relaxation began in space group C2 with 12 atoms in the primitive cell, and ended within 0.03 Å of the higher symmetry of space group C2/m.", "Another structure of this formula, one from OQMD in space group C2/c, lies 33 meV per atom below the crystal.", "In r²SCAN+rVV10, a gap as narrow as this crystal's is often half the real one, or less."]}, "run_times": {"this_property": ["Our DFT code, r²SCAN+rVV10 single point, 92 runs: from 11 s (12 atoms, 240 k-points) to 85 s (24 atoms, 120 k-points) on 16 vCPUs, summing to 68 min.", "Our DFT code, r²SCAN DFPT permittivity and Born charges with their ground state (12 atoms, 192 k-points, further k-points of its own for the field's response): 3.6 min on 16 vCPUs (Intel Xeon).", "phonopy, phonon spectrum and thermal properties from given force constants (12 atoms): 3 s on 4 vCPUs (AMD EPYC).", "phonopy, phonon density of states from given force constants (12 atoms): 2 s on 4 vCPUs (AMD EPYC).", "Together these used 19 vCPU-hours."]}}